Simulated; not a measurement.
{"formula": "Ta5Mo4Pd", "space_group": "P4/mmm", "property": "plasma frequency and Fermi velocity", "method": {"name": "r²SCAN", "program": "The DFT code and BoltzTraP2 26.3.1", "known_error": "In our tests on 28 metals, its plasma frequencies missed the measured ones by 13% in the median and were mostly too high, most of all in the magnets Fe and FeSn, at 1.7 and 2.6 times the measured."}, "notes": ["BoltzTraP2 interpolated the bands from 128 irreducible k-points. The sums over the Fermi surface are at 300 K, without spin–orbit coupling. The plasma frequency is Drude's, unscreened. All electrons are taken to have one mean free path λ, which isn't calculated. Correlations that make electrons heavier are left out."], "values": {"plasma_frequency_eV": 4.56, "rms_fermi_velocity_1e5_m_per_s": 4.68, "resistivity_times_mean_free_path_1e-16_ohm_m2": 12.4, "lowest_plasma_frequency_eV": 3.97, "highest_plasma_frequency_eV": 4.83, "resistivity_times_mean_free_path_along_best_axis_1e-16_ohm_m2": 10.7, "resistivity_times_mean_free_path_along_worst_axis_1e-16_ohm_m2": 18.5}, "structure": {"cell": {"a": 3.237, "c": 15.904}, "sites": [["Ta", "1a", 0, 0, 0], ["Ta", "2g", 0, 0, 0.2009], ["Ta", "2g", 0, 0, 0.3961], ["Mo", "2h", 0.5, 0.5, 0.1006], ["Mo", "2h", 0.5, 0.5, 0.3037], ["Pd", "1d", 0.5, 0.5, 0.5]], "relaxed_in": "r²SCAN", "starting_structure": "a calculated one from the Alexandria database"}, "ground_state": {"method": "r²SCAN", "program": "dft", "energy_above_hull_meV_per_atom": 35, "magnetic_order": "none"}, "notes_on_the_results": {"notes": ["The plasma frequency is 4.83 eV in the ab plane and 3.97 along c, with a root mean square of 4.56. On their own k-mesh, these sums have 0.61 states per eV and atom at the Fermi level.", "The resistivity times λ is 10.7 × 10⁻¹⁶ Ω m² in the ab plane and 18.5 along c, with a harmonic mean of 12.4."]}, "run_times": {"this_property": ["r²SCAN single point with band energies (10 atoms, 288 k-points, bands at 56 k-points): 15 s on 4 vCPUs (AMD EPYC).", "r²SCAN single point with band energies, 2 runs (10 atoms, 288 k-points): 9 s (bands at 128 k-points) and 19 s (bands at 320 k-points) on 16 vCPUs (AMD EPYC).", "BoltzTraP2, band interpolation and Boltzmann transport, 2 runs (10 atoms, 14 bands): 7 s (56 irreducible k-points) and 7 s (128 irreducible k-points) on 4 vCPUs (AMD EPYC).", "Together these used 9.4 vCPU-minutes."]}}